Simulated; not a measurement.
{"formula": "CoNiIr", "space_group": "Cmcm", "property": "magnetic ground state among collinear orders", "method": {"name": "r²SCAN", "program": "dft", "known_error": "On metals of V to Ni other than oxides and halides in our tests, it told rightly whether a magnet has a net moment or is an antiferromagnet in 82 of 96, made strong magnets' net moments 14% too large on average, and gave moments to 13 of 22 that have no magnetic order. Its competing phases and elements may have used any of our builds. Put on one zero, their energies agreed within 0.13 meV per atom in nine of ten, but about one magnetic run in fifty ended in another state."}, "notes": ["The moments are spins alone, and a site's is that within a sphere whose radius is about 0.4 of its atom's shortest bond.", "The values with spin–orbit coupling rest on a further run, with no atom moved and the spins started along c. All the others leave it out.", "Moments that are too large can reverse the polarisation's sign, as they do in iron.", "r²SCAN puts the magnetic metals Cr, Fe and Co too low in energy beside many of their compounds, so one that has been made can seem unstable, most of all where that element is among its competing phases.", "In our tests r²SCAN made most magnetic metals' net moments too large, a few by over half. A weak moment can be several times too large, and even a large one may not be real."], "caution": "Some of these results are doubtful; see the notes after them.", "values": {"magnetic_order": "ferromagnetic", "kind_of_order_is_decided_in_this_method": true, "net_moment_μB_per_formula_unit": 3.43, "magnetisation_T": 1.1, "site_moments_μB": {"Co": 2.05, "Ni": 0.85, "Ir": 0.69}, "spin_polarisation_at_fermi_level_percent": -48, "with_spin_orbit": {"sizes_of_spin_moments_μB": {"Co": 2.02, "Ni": 0.86, "Ir": 0.67}, "net_spin_moment_μB_per_formula_unit": 3.39}, "without_it_on_the_same_k_points": {"sizes_of_spin_moments_μB": {"Co": 2.07, "Ni": 0.88, "Ir": 0.73}, "net_spin_moment_μB_per_formula_unit": 3.53}, "list_of_orders": [{"order": "parallel spins", "energy_meV_per_magnetic_atom": 0}, {"order": "spins opposed in half of the Co–Ni pairs at 2.56 Å, half of the Ni–Ni pairs at 2.57 Å, none of the Co–Co pairs at 2.61 Å and all at 3.61 Å (0.2 μB on Ni)", "energy_meV_per_magnetic_atom": 48}, {"order": "spins opposed in half of the Co–Co pairs at 2.61 Å and none at 3.61 Å (no moment on Ni)", "energy_meV_per_magnetic_atom": 48}, {"order": "spins opposed in all of the Co–Ni pairs at 2.56 Å, half of the Ni–Ni pairs at 2.57 Å, half of the Co–Co pairs at 2.61 Å and none at 3.61 Å (0.2 μB on Ni)", "energy_meV_per_magnetic_atom": 56}]}, "structure": {"cell": {"a": 3.607, "b": 10.978, "c": 3.66}, "sites": [["Co", "4c", 0, 0.0855, 0.25], ["Ni", "4c", 0, 0.7501, 0.25], ["Ir", "4c", 0, 0.4139, 0.25]], "relaxed_in": "r²SCAN", "starting_structure": "a calculated one from the Alexandria database"}, "ground_state": {"method": "r²SCAN", "program": "dft", "energy_above_hull_meV_per_atom": 69}, "notes_on_the_results": {"notes": ["By their coarse meshes of k-points, the list's energies can be several meV off.", "The polarisation is averaged over about 0.1 eV, and is negative since it favours the minority spin.", "This is the lowest state found from 20 collinear starts. The list's distances and energies, per Co or Ni atom, are from rougher runs with fewer k-points, on the structure relaxed from parallel spins. With the two compared states relaxed and with the full k-points, the best other state lies 35 meV per Co or Ni atom higher. The list leaves out further states, from +56 up."]}}